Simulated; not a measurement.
{"formula": "C10H8Br2CdI2N2", "space_group": "P2_1/c", "property": "electric field gradients and quadrupole couplings", "method": {"name": "r²SCAN+rVV10", "program": "dft", "known_error": "In our tests on 74 crystals, 83 quadrupole couplings of various elements lay typically 10% from the measured ones, and within 25% four times in five, though small ones can be far off."}, "notes": ["The gradients are for atoms at rest. Vzz is the tensor's principal value of largest size. A coupling is the size of eQVzz/h, for the isotope's tabulated quadrupole moment Q (Stone, IAEA, INDC(NDS)-0833, 2021). A site's number counts its element's sites in the structure's order.", "Spin–orbit coupling is left out, which can move the gradients at and beside I. In our tests it moved some heavy elements' by next to nothing, and Bi's in Bi₂Se₃ by over half.", "Our tests had no ²H, and no ¹⁴N in a molecule. Where water or a CH₃, NH₃ or NH₄ group turns, a measured coupling is an average, and can be far smaller.", "The remaining notes are on the crystal's structure and ground state.", "The gap in r²SCAN+rVV10 is typically 20 to 30% too narrow, by our tests."], "caution": "Some of these results are doubtful; see the notes after them.", "structure": {"cell": {"a": 4.127, "b": 15.089, "c": 12.101, "beta": 88.1}, "sites": [["N", "4e", 0.0057, 0.1566, 0.9531], ["H", "4e", -0.0246, 0.0941, 0.3781], ["H", "4e", 0.2333, 0.709, 0.25], ["H", "4e", 0.2, 0.632, 0.6968], ["H", "4e", 0.2153, 0.1939, 0.0989], ["Cd", "2a", 0, 0, 0], ["C", "4e", -0.0147, 0.1639, 0.3986], ["C", "4e", 0.1295, 0.728, 0.1724], ["C", "4e", 0.1132, 0.6834, 0.6428], ["C", "4e", 0.118, 0.2177, 0.0222], ["C", "4e", 0.1137, 0.1927, 0.4968], ["I", "4e", 0.5044, 0.534, 0.3283], ["Br", "4e", 0.2832, 0.1108, 0.5985]], "relaxed_in": "r²SCAN+rVV10", "starting_structure": "a measured one from the Crystallography Open Database"}, "values": {"sites": {"N": {"Vzz_1e21_V_per_m2": -7.01, "asymmetry": 0.23, "isotope": "14N", "quadrupole_coupling_size_MHz": 3.46, "highest_NQR_line_MHz": 2.8}, "H1": {"Vzz_1e21_V_per_m2": 2.81, "asymmetry": 0.05, "isotope": "2H", "quadrupole_coupling_size_MHz": 0.194, "highest_NQR_line_MHz": 0.148}, "H2": {"Vzz_1e21_V_per_m2": 2.84, "asymmetry": 0.05, "isotope": "2H", "quadrupole_coupling_size_MHz": 0.196, "highest_NQR_line_MHz": 0.15}, "H3": {"Vzz_1e21_V_per_m2": 2.76, "asymmetry": 0.08, "isotope": "2H", "quadrupole_coupling_size_MHz": 0.191, "highest_NQR_line_MHz": 0.147}, "H4": {"Vzz_1e21_V_per_m2": 2.74, "asymmetry": 0.08, "isotope": "2H", "quadrupole_coupling_size_MHz": 0.189, "highest_NQR_line_MHz": 0.146}, "Cd": {"Vzz_1e21_V_per_m2": 4.41, "asymmetry": 0.98}, "C1": {"Vzz_1e21_V_per_m2": 3.63, "asymmetry": 0.17}, "C2": {"Vzz_1e21_V_per_m2": 3.08, "asymmetry": 0.07}, "C3": {"Vzz_1e21_V_per_m2": 3.14, "asymmetry": 0.86}, "C4": {"Vzz_1e21_V_per_m2": 2.65, "asymmetry": 0.87}, "C5": {"Vzz_1e21_V_per_m2": -3.24, "asymmetry": 0.45}, "I": {"Vzz_1e21_V_per_m2": -21.4, "asymmetry": 0.14, "isotope": "127I", "quadrupole_coupling_size_MHz": 357, "highest_NQR_line_MHz": 107}, "Br": {"Vzz_1e21_V_per_m2": 76.8, "asymmetry": 0.07, "Vzz_axis": "towards a neighbouring C", "isotope": "79Br", "quadrupole_coupling_size_MHz": 573, "highest_NQR_line_MHz": 287}}}, "ground_state": {"method": "r²SCAN+rVV10", "program": "dft", "energy_above_hull_meV_per_atom": 305, "magnetic_order": "none"}, "notes_on_the_results": {"notes": ["Among the atoms of Br, Vzz lies along 2 different directions.", "By Löwdin's projections, Br's p orbital along the axis of Vzz holds 1.18 electrons, and the two across it 1.94 each on average. These counts move charge from anions to cations, so they compare only between sites with like neighbours, and to about 0.03 electron. In our tests such counts followed large changes of a gradient, but not always those of about 10%.", "Where the asymmetry is near 1, Vzz's sign and axis say little.", "The remaining notes are on the crystal's structure and ground state.", "Its cell's c ends 7% shorter than in the measured structure from which it began. The calculation leaves out thermal and zero-point expansion."]}, "run_times": {"this_property": ["r²SCAN+rVV10 single point with electric field gradients (50 atoms, 56 k-points): 23 s on 16 vCPUs (AMD EPYC).", "r²SCAN+rVV10 single point (50 atoms, 56 k-points): 35 s on 16 vCPUs (AMD EPYC).", "Together these used 15 vCPU-minutes."]}}